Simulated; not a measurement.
{"step": "As–H → bare As + H on a nearby anion", "site": "a dangling bond on As, backed by one Al, one Ga and one In", "place": "1.0 Å into the In₀.₅Ga₀.₅As from interface 2, the lower As-terminated (001) face of In₀.₅Ga₀.₅As under Al₂O₃", "stack": "Al₂O₃ on As-terminated In₀.₅Ga₀.₅As(001)", "series": ["the step X–H → bare X + H on a nearby anion (X is the site's own atom), at the dangling bonds in a stack of Al₂O₃ on As-terminated In₀.₅Ga₀.₅As(001)"], "model": "The clean cell has 247 atoms and is 11.8 × 11.7 Å in the plane. It repeats 20 Å of In₀.₅Ga₀.₅As and 12 Å of amorphous Al₂O₃, with no vacuum. The cell is a periodic stack of 20 Å of In₀.₅Ga₀.₅As(001), at its own r²SCAN lattice in the plane, and 12 Å of amorphous Al₂O₃, of about 3.2 g/cm³. The alloy is ordered, with In and Ga in alternate planes that are normal to the interface. The channel's two faces have 13 As–Al and 4 As–H bonds, and 4 As–As between their own atoms. The film has just enough oxygen to close every shell. The learned potentials NEP89 and PET-MAD melted the film and cooled it over about 110 ps, with restraints that kept the faces' chosen bonds, the layers and a small dipole, and kept it from crystallising. It was chosen from several such quenches for a clean gap and a weak field in the channel, in r²SCAN. r²SCAN made and undid 12 defects in it, to let it settle, and relaxed its atoms and its period. A real interface has many local structures, and this is only one model. Its faces' As was allowed to bond to the film's metal but not to O, which sets a large dipole. Seven As atoms there are threefold. In HSE06 the film's bands, and probably its defects' levels with them, lie 1.7 eV lower against the channel than on a cation-terminated (001) face, and the barrier for electrons is 1.1 eV in place of 2.8. Measured barriers are nearer the latter.", "method": "Plane-wave PAW DFT in our DFT code, with waves that fade out about a cutoff of 510 eV and end at 561, the one k-point (¼, ¼, ¼) and 0.01 eV of Gaussian smearing. A model of springs sketched routes for this step, with its possible partners and the sides from which they meet. PET-MAD and another learned potential followed those, and proposed 2 routes. The meta-GGA r²SCAN took a single point at each one's top, and relaxed the ends of each, with all atoms free in a fixed lattice. It ran a climbing-image nudged elastic band of five inner images on 1 of them. The screened hybrid HSE06 then relaxed that route's ends and band again. The values in the double range-separated hybrid HISS are single points on HSE06's structures. The values in the GGA RPBE are single points on r²SCAN's structures. The periodic images of each stage's fitted dipole are removed by this study's own model of layered dielectrics. Every functional's start, top and end were solved with a search for lower electronic states. This is one step at one site of one model, and another mechanism can be lower. The energies have no vibrations, tunnelling or temperature.", "known_errors": "Against 10 measured activation energies of H₂'s reaction with dangling bonds and of the H's loss, with zero-point terms, HSE06 was 0.35 eV off on average (16% of their size). That missed our marks, but beat predicting no change between like cases. The others' mean misses were: HISS 0.36 eV (17%), r²SCAN 0.39 eV (18%). At the Si and Ge of a channel, its barriers counted from H₂ in the gas were on average 0.33 eV too low (21%), and its energies to free an H atom 0.48 eV too high (18%). Some of the measured barriers count from H₂ dissolved in the oxide, which could move that first error by 0.1 eV (6%) either way. Those are all in Si, SiGe, SiC or SiO₂, and no other material's, passivant's or step's energy was checked. In 162 cases drawn at random, a wider search from another seed found a top over 0.1 eV lower in r²SCAN for 11, by up to 1.05 eV (65% of its barrier). In 124 cases, VASP's r²SCAN barrier on the same structures differed by 0.01 eV on average (0.9%).", "notes": ["In HSE06 and r²SCAN an atom over 5 Å away moves by over 0.4 Å between the ends, so the energies may include a change in the stack itself.", "In HSE06 the path passes a well of at least 0.54 eV, so it is more than one step, and only one of its tops was climbed.", "In r²SCAN the path passes a well of at least 0.59 eV, so it is more than one step, and only one of its tops was climbed."], "conventions": "The reaction energy is the end's less the start's. Each is this route's own local minimum, with the reactants or the products side by side, and their lowest form can lie well under it. Atoms keep their numbers in the clean stack, but for added ones and the site's own H, which follow those, and z runs across the layers. Each near atom is given in one periodic image, so a bond may cross the cell's edge. An IAO charge is an atom's charge in our DFT code's intrinsic atomic orbitals.", "bonds_in_HSE06": {"broken": ["As2–H248", "Al115–O175", "Al147–O205"], "formed": ["O110–Al122", "Al115–O205", "O175–H248"]}, "barrier_eV": {"HSE06": 1.0, "HISS": 1.06, "r²SCAN": 0.96, "RPBE": 1.03}, "reverse_barrier_eV": {"HSE06": 0.64, "HISS": 0.7, "r²SCAN": 0.55, "RPBE": 0.55}, "reaction_energy_eV": {"HSE06": 0.36, "HISS": 0.35, "r²SCAN": 0.42, "RPBE": 0.48}, "agreement_of_the_functionals": {"spread_of_the_barrier": "0.10 eV, or 10% of HSE06's barrier", "all_give_the_reaction_energy_one_sign": true}, "paths": {"HSE06": {"distance_along_it_angstrom": [0.0, 1.05, 2.03, 3.02, 3.64, 4.78, 5.65], "uncorrected_energy_eV": [0.0, 0.18, 0.57, 0.03, 0.1, 1.0, 0.37], "lengths_angstrom": {"As2–H248": [1.52, 1.52, 1.52, 1.52, 1.52, 1.76, 2.54], "O110–Al122": [2.82, 2.38, 2.2, 2.21, 2.23, 2.23, 2.21], "Al115–O175": [1.82, 1.84, 2.58, 3.47, 3.57, 3.7, 3.61], "Al115–O205": [3.13, 3.06, 2.16, 1.81, 1.8, 1.8, 1.8], "Al147–O205": [2.01, 2.67, 2.9, 3.16, 3.18, 3.18, 3.18], "O175–H248": [2.8, 2.89, 2.95, 2.83, 2.5, 1.33, 0.97]}}, "r²SCAN": {"distance_along_it_angstrom": [0.0, 1.04, 1.88, 2.86, 3.6, 4.65, 5.51], "uncorrected_energy_eV": [0.0, 0.15, 0.61, 0.02, 0.12, 0.97, 0.43], "lengths_angstrom": {"As2–H248": [1.52, 1.52, 1.52, 1.52, 1.52, 1.77, 2.55], "O110–Al122": [2.79, 2.36, 2.22, 2.17, 2.17, 2.17, 2.16], "Al115–O175": [1.83, 1.84, 2.39, 3.4, 3.55, 3.68, 3.59], "Al115–O205": [3.14, 3.08, 2.35, 1.81, 1.81, 1.8, 1.8], "Al147–O205": [2.01, 2.68, 2.91, 3.15, 3.18, 3.19, 3.19], "O175–H248": [2.79, 2.88, 2.96, 2.84, 2.44, 1.33, 0.97]}}}, "hydrogen's_vibrations_in_r²SCAN": {"moving_atoms_with_all_others_held": ["H248"], "harmonic_modes_per_cm": {"start": [528, 656, 2119], "top": ["1180i", 790, 1192], "end": [483, 875, 3425]}, "zero_point_energy_to_add_eV": {"barrier": {"H": -0.082, "D": -0.058}, "reverse_barrier": {"H": -0.174, "D": -0.123}, "reaction_energy": {"H": 0.092, "D": 0.065}}}, "rates": {"about": "Estimates as (kT/h) exp(−barrier/kT), with any zero-point term above, and with no entropy or tunnelling. They are for atoms that already lie as at that end, so the supply of a reactant isn't in them. A barrier under 0.15 eV has none, nor has a path with no top between its ends, or an end that is held or that lies over a dip. The isotope ratio is from the harmonic partition functions of the modes above. An error of 0.1 eV is a factor of 18 at 125 °C, and of 6 at 400 °C.", "forward at 125 °C": {"log10_per_second": {"HSE06": 1.3, "HISS": 0.5, "r²SCAN": 1.8, "RPBE": 0.9}, "spread_in_decades": 1.3, "rate_over_that_with_D_for_every_moving_H": 2.3}, "forward at 400 °C": {"log10_per_second": {"HSE06": 6.3, "HISS": 5.8, "r²SCAN": 6.6, "RPBE": 6.0}, "spread_in_decades": 0.8, "rate_over_that_with_D_for_every_moving_H": 1.8}, "reverse at 125 °C": {"log10_per_second": {"HSE06": 7.0, "HISS": 6.3, "r²SCAN": 8.2, "RPBE": 8.2}, "spread_in_decades": 1.9, "rate_over_that_with_D_for_every_moving_H": 4.9}, "reverse at 400 °C": {"log10_per_second": {"HSE06": 9.7, "HISS": 9.2, "r²SCAN": 10.3, "RPBE": 10.3}, "spread_in_decades": 1.1, "rate_over_that_with_D_for_every_moving_H": 2.7}}, "electrons_in_HSE06": {"gap of In₀.₅Ga₀.₅As, eV": 0.52, "start": {"iao_charges": {"H248": 0.01, "As2": -0.11, "O175": -0.9}}, "top": {"iao_charges": {"H248": 0.23, "As2": -0.36, "O175": -0.9}}, "end": {"iao_charges": {"H248": 0.4, "As2": -0.36, "O175": -0.8}}}, "ends_in_HSE06": {"start": [{"atom": "H248", "bonds_angstrom": {"As2": 1.521}}, {"atom": "As2", "bonds_angstrom": {"H248": 1.521, "Ga12": 2.49, "Al188": 2.568, "In13": 2.792}, "bond_angles_degrees": [87.5, 87.7, 94.8, 103.8, 123.6, 132.5]}, {"atom": "O175", "bonds_angstrom": {"Al142": 1.757, "Al115": 1.823, "Al188": 1.991}, "bond_angles_degrees": [115.9, 117.3, 122.3]}], "end": [{"atom": "H248", "bonds_angstrom": {"O175": 0.97}}, {"atom": "As2", "bonds_angstrom": {"Ga12": 2.438, "Al188": 2.509, "In13": 2.659}, "bond_angles_degrees": [95.6, 114.1, 126.2]}, {"atom": "O175", "bonds_angstrom": {"H248": 0.97, "Al142": 1.754, "Al188": 1.971}, "bond_angles_degrees": [101.5, 124.4, 126.8]}]}, "near_atoms_in_HSE06_angstrom": {"start": {"H248": [-0.17, 0.75, 1.08], "O175": [0.52, -0.43, -1.36], "As2": [-1.28, -0.28, 0.89], "Al188": [-1.29, 0.37, -1.6], "Al142": [1.85, 0.33, -2.23], "In13": [0.29, -2.05, 2.37], "O163": [-1.07, 2.0, -2.32], "O133": [-1.4, -0.67, -3.12], "O176": [1.68, 2.06, -2.14], "Ga12": [-2.8, 0.73, 2.58], "O231": [-3.22, 0.77, -1.87], "Al115": [0.76, -2.17, -0.88], "O127": [-0.45, -3.18, -1.68], "As7": [2.69, 2.75, 0.95], "Al152": [0.3, 3.1, -2.52], "O227": [3.56, 0.39, -1.81], "O112": [1.99, -2.5, -2.15], "O126": [1.91, -0.42, -3.82], "Al146": [-1.41, -2.49, -3.04], "As5": [2.52, -2.91, 0.92], "In15": [0.36, 3.73, 2.24], "O177": [-3.05, -2.39, -1.96], "As20": [-1.24, 2.2, 3.86], "Al216": [1.65, -2.18, -3.81], "Al147": [3.09, -3.71, -1.37], "O205": [1.64, -5.09, -1.57], "Al122": [4.62, -2.85, -3.96], "O110": [-4.92, -3.12, -5.57]}, "top, those over 0.1 Å from the start": {"H248": [0.0, 0.0, 0.0], "O175": [0.47, 0.01, -1.25], "As2": [-1.45, -0.64, 0.75], "Al142": [1.85, 0.46, -2.17], "In13": [0.31, -1.91, 2.3], "O163": [-1.1, 2.0, -2.43], "O176": [1.76, 2.22, -2.26], "Ga12": [-2.63, 0.67, 2.46], "Al115": [1.06, -3.63, -0.91], "O127": [-0.52, -3.49, -1.67], "O227": [3.58, 0.51, -1.84], "O112": [2.15, -2.84, -2.09], "O126": [1.89, -0.5, -3.67], "Al146": [-1.4, -2.56, -2.96], "As5": [2.54, -3.22, 0.96], "Al216": [1.72, -2.29, -3.68], "Al147": [3.69, -3.34, -1.24], "O205": [1.23, -5.34, -1.43], "Al122": [4.82, -2.74, -4.12], "O110": [-5.2, -3.02, -5.37]}, "end, those over 0.1 Å from the start": {"H248": [0.6, -0.24, -0.3], "O175": [0.57, -0.08, -1.26], "As2": [-1.68, -0.76, 0.69], "Al188": [-1.33, 0.41, -1.5], "Al142": [1.92, 0.47, -2.23], "In13": [0.22, -1.79, 2.24], "O133": [-1.37, -0.72, -3.01], "O176": [1.75, 2.2, -2.24], "Ga12": [-2.67, 0.65, 2.42], "Al115": [1.08, -3.63, -0.9], "O127": [-0.5, -3.49, -1.66], "O227": [3.62, 0.5, -1.85], "O112": [2.17, -2.85, -2.1], "O126": [1.9, -0.51, -3.69], "Al146": [-1.39, -2.56, -2.94], "As5": [2.55, -3.17, 0.95], "Al216": [1.74, -2.3, -3.69], "Al147": [3.71, -3.35, -1.24], "O205": [1.24, -5.35, -1.42], "Al122": [4.84, -2.76, -4.13], "O110": [-5.2, -3.03, -5.36]}}, "run_times": ["r²SCAN relaxation in our DFT code (247 atoms): 162 s on 16 vCPUs (AMD EPYC).", "r²SCAN single point with a search for lower states in our DFT code, 4 runs (247 atoms): 108 to 181 s each on 32 vCPUs (AMD EPYC, Intel Xeon).", "sketches of the reaction's routes from a model of springs: 5 s on 2 vCPUs (AMD EPYC).", "searches for saddles and their ends with a learned potential, and not DFT (247 atoms): 4 s on one shared H100.", "r²SCAN single point in our DFT code, 2 runs (247 atoms): 62 to 133 s each on 16 vCPUs (AMD EPYC, Intel Xeon).", "r²SCAN relaxation of a reaction's end in our DFT code, 4 runs (247 atoms): 135 to 1,317 s each on 16 vCPUs (AMD EPYC, Intel Xeon).", "search of the reaction's routes with the learned potential PET-MAD (247 atoms): 410 s on 16 vCPUs (AMD EPYC).", "r²SCAN elastic band in our DFT code (247 atoms): 1,005 s on 32 vCPUs (Intel Xeon).", "HSE06 relaxation in our DFT code (247 atoms): 280 s on 32 vCPUs (AMD EPYC).", "HSE06 single point with a search for lower states in our DFT code (247 atoms): 54 s on one H200.", "HSE06 relaxation of a reaction's end in our DFT code, 2 runs (247 atoms): 197 to 370 s each on 32 vCPUs (AMD EPYC).", "HSE06 elastic band in our DFT code (247 atoms): 167 s on one H100.", "HSE06 single point with a search for lower states in our DFT code, 3 runs (247 atoms): 53 to 56 s each on one H100.", "HISS single point with a search for lower states in our DFT code, 3 runs (247 atoms): 68 to 84 s each on one H100.", "HISS single point with a search for lower states in our DFT code (247 atoms): 81 s on one H200.", "RPBE single point with a search for lower states in our DFT code, 4 runs (247 atoms): 78 to 147 s each on 32 vCPUs (AMD EPYC, Intel Xeon).", "r²SCAN displacements of hydrogen in our DFT code, 3 runs (247 atoms): 380 to 1,206 s each on 16 vCPUs (Intel Xeon, Intel Xeon 6975P-C)."]}